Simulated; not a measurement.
{"formula": "BaPbO3", "space_group": "Imma", "property": "lattice thermal conductivity", "of": {"temperature_K": 300}, "method": {"name": "harmonic phonons by finite displacements in r²SCAN", "program": "Our DFT code for the forces and phonopy 4.13 for the interpolation, with our own scripts for the force constants and sums", "known_error": "In our tests of r²SCAN, 11 of 136 crystals with a measured structure had an imaginary mode, and in 7 crystals whose lowest mode was at 20i to 73i cm⁻¹, VASP's lay within 9 cm⁻¹ of it."}, "notes": ["Wavevectors q are in the reciprocal axes of the conventional cell. After ≡ comes the shortest equivalent one.", "The vibrations are calculated without spin–orbit coupling, which can shift them with such heavy atoms."], "caution": "Some of these results are doubtful; see the notes after them.", "structure": {"cell": {"a": 6.046, "b": 8.536, "c": 6.118}, "sites": [["Ba", "4e", 0, 0.25, 0.4953], ["Pb", "4a", 0, 0, 0], ["O", "4e", 0, 0.25, 0.9352], ["O", "8g", 0.25, 0.0361, 0.25]], "relaxed_in": "r²SCAN", "starting_structure": "a calculated one from the Materials Project"}, "values": {"conductivity_W_per_m_K": null}, "ground_state": {"method": "r²SCAN", "program": "our DFT code", "energy_above_hull_meV_per_atom": 0, "magnetic_order": "none"}, "notes_on_the_results": {"notes": ["No conductivity was calculated, since the Boltzmann equation needs every phonon to be real.", "With so small a gap the electrons are smeared by 0.15 eV, as a metal's are, which can put some of them across it.", "There are imaginary modes at 1 of the 5 wavevectors that were calculated. The lowest calculated mode is 33i cm⁻¹ at the zone-boundary point q = (0, 0, 1) ≡ (0, 1, 0). It has 53% of its kinetic energy on O and 47% on Ba. O moves furthest. So the crystal would distort at 0 K, unless zero-point motion prevents it. Heat can make such a structure stable, which harmonic phonons can't show.", "The remaining notes are on the crystal's structure and ground state.", "The crystal's relaxation began in space group C2/m with 10 atoms in the primitive cell, and ended within 0.03 Å of the higher symmetry of space group Imma.", "In r²SCAN, a gap as narrow as this crystal's is often half the real one, or less."]}, "run_times": {"this_property": ["Our DFT code, r²SCAN single point (10 atoms, 384 k-points): 19 s on 4 vCPUs (AMD EPYC).", "Our DFT code, r²SCAN single point, 52 runs: from 11 s (10 atoms, 384 k-points) to 82 s (20 atoms, 192 k-points) on 16 vCPUs, summing to 24 min.", "phonopy, phonon spectrum and thermal properties from given force constants (10 atoms): 2 s on 4 vCPUs (AMD EPYC).", "phonopy, phonon density of states from given force constants (10 atoms): 2 s on 4 vCPUs (AMD EPYC).", "Together these used 6.5 vCPU-hours."]}}